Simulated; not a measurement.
{"film": "NiAl", "face": "NiAl(110)", "precursor": "Ni(PF3)4", "co_reactants": ["Al(N(CH3)2)3", "H2"], "about": "A calculated cycle of thermal atomic layer deposition (ALD), in growth on one face of the film itself, so it says nothing of nucleation on another material. Its values are calculated, and use a measurement only where they say so. The precursor and the process may never have been tried, and volatility wasn't calculated. * marks an adsorbed species, (g) a gas and (s) a solid. Formulas show which atoms are joined, and no multiple bonds.", "caveat": "In rev-vdW-DF2's tests of this slab with Cl, CO and an adatom, a finer k-mesh than the energies' moved an energy of adsorption by up to 0.02 eV (1.2%), a wider cell (where the site was the same) by 0.01 eV (1.1%), and more held layers by 0.04 eV (2.9%), where the percentages are of those energies' mean size.", "series": ["Thermal ALD on NiAl(110) with Al(N(CH3)2)3 and then H2, in which the metal's precursor changes", "Thermal ALD on NiAl(110) from Ni(PF3)4, in which the co-reactant changes", "Thermal ALD from Ni(PF3)4 and Al(N(CH3)2)3 and then H2, in which the film or its face changes"], "conditions": "Ni(PF3)4 at 10 Pa for 2 s, then Al(N(CH3)2)3 at 100 Pa for 10 s, then H2 at 100 Pa for 10 s, each followed by 5 s in vacuum. Single Al(N(CH3)2)3 units are in equilibrium with larger molecules, which are taken to land as such units with no barrier.", "method": {"slab": "The slab was cut from the crystal at rev-vdW-DF2's lattice (a = 2.881 Å), and is 6.2 Å thick, with its lowest 50% of atoms held and Al and Ni outermost. In rev-vdW-DF2 it had the lowest surface energy of 8 endings of 5 low-index faces that aren't polar, each in its smallest cell, at chemical potentials midway between those of the film's equilibria with its two neighbouring solids.", "dft": "Plane-wave PAW DFT in our DFT code. Each adsorbed fragment and each step was calculated alone on a slab about 11 to 14 Å wide. Learned potentials proposed poses and paths, and rev-vdW-DF2 gave the structures and the adsorbates' harmonic vibrations. r²SCAN+rVV10, optB88-vdW and RPBE are single points on those. optB88-vdW is close kin to rev-vdW-DF2, so their agreement shows little. RPBE has no dispersion, and can leave a molecule unbound on those structures, which acts as a false barrier to its landing, so its kinetics means little for bulky precursors.", "network": "The steps were listed by rule: the loss of each ligand, the scissions of small fragments, chosen transfers of H and of ligands, and the ways to volatile products. A step outside that list may be faster. A metal complex or silane that any of our cycles doses is taken only in the pose in which it lands, even where a step makes it on the face. Some have a form that is lower by 0.2 to about 2 eV, so such a step can be far too slow. A larger ligand breaks down only by the one or two routes that a rough search with the learned potential PET-MAD found easiest, and takes H in one order. That choice matters: for one Ru precursor, adding other cycles' carbon fragments cut the growth 7 to 600 times, and the precursor's own deposition thousands of times. The co-reactant by itself runs on all this cycle's steps, which depend on the precursor's ligands, so its own deposit, and whether growth counts as self-limited, can differ greatly between cycles on one face.", "rates": "Harmonic transition-state theory, on the adsorbates' own modes less a saddle's lowest, with those under 50 cm⁻¹ raised to that, and ideal gases with their full entropy. There's no tunnelling, and equivalent paths count once. Diffusion and a molecule's landing in its adsorbed state are assumed to have no barrier. An atom joins or leaves a solid, with no barrier, as a bare adatom. On a flat face a lone one usually lies well above the solid, so the last ligand may leave more easily at a real step or island. A metal atom can also do so with one of the face's O, as at a kink, and in a further run with one halogen. Either can give etching, which may or may not be real. Where DFT's layers of a compound film's own elements, or of Al or Zn, gather into islands, atoms also pass straight between those and the solids, which can speed etching as well as growth, though a step's values are a lone adatom's. Other atoms first have to leave theirs.", "simulation": "Our own mean-field rate equations, with 15 sites a nm² and nothing fitted to measurements, ran from the clean face for up to 100 cycles. Residues can go on building up for thousands, so even a growth that isn't marked as still changing may later fall, or stop. By-products never return, one with a metal, Si or B but no C or H leaves no faster than its vapour pressure in that functional allows (where it isn't also a reactant, and the calculated solids and 100 Pa of O2 can make it up; RPBE's is often many powers of ten above the others', and can give false etching), and the face keeps its structure. In a cycle, residues stay on top and block the face, and a solid that their chemical potentials favour is only noted. The precursor was also run by itself, on the steps that all its cycles on this face share, and once more with its metal's carbides, nitrides, oxides and phosphides free to grow and one atomic layer of the film within reach. Any carbon of its own can also become graphite, with no barrier, in a third such run, and in no other. In those three its own O, and its N except on a nitride, are crowded as its other fragments are. No other solid has a surface of its own, so the model can miss the growth of an oxide that ends a real window. The cycles ended sooner only where they repeated exactly, or were very slow to integrate. Any others are marked as still changing if their deposit varied by over 5% plus 0.005 atoms a nm² in the last 30, unless they swing. A swing's mean can depend on the time steps. The metal and each calculated compound of the film's two elements can grow, with no barrier to nucleation or to mixing, though a bare metal atom reaches a compound only through its pure solid, and one atomic layer of the earlier film can react in each cycle, or in the whole of a reactant's run by itself. Many windows rest on that depth. Bare foreign adatoms that are under 1e-20 a site name no solid, unless the face also holds islands of them, or bare carbon chains.", "crowding": "A fragment's binding weakens as in DFT's layers of it, or of one with the same two or more atoms other than H, and steeply beyond the densest, which a small cell can make too sharp for a large ligand. Any other, and NH3, is raised by the layer's spreading pressure times its van der Waals footprint, and if it's volatile by at most its binding. Any attraction in DFT's layers is left out, unless single atoms gather into islands. A gas with a calculated vapour pressure counts as volatile above 1e-4 Pa, a sharp switch that can itself start or stop the growth. Only this cycle's own layers lend their curves, so another cycle on this face may crowd the same fragment differently. A molecule that may lie on top of the layer takes almost no room, so one that evaporates slowly can pile up past a layer. A metal complex's saddle is raised as its reactants are, and any other by the mean of its two sides. There are no hydrogen bonds between unlike species, so NH3 and H2O are hindered too much. In 5678 of our rev-vdW-DF2 calculations of a fragment or a saddle in a layer of another, made after this rule was chosen, the mean rise was 0.52 eV, and 0.80 eV by this rule, whose mean error was 0.50 eV (77% of the rises' mean size). 40% of those layers were of O, CO, Cl or F, and 75% on pure metals. A full layer can jam, since a step's products need their whole size in it, which can give a false lack of growth. Growth can be very sensitive to those sizes: making one residue 7% smaller cut one cycle's a hundredfold, and giving fragments that differ only in H their own sizes, in place of one, moved some onsets by over 200 K, in several functionals alike. The model also assumes that H crowds only H, that bare metal atoms crowd only each other, that a co-reactant's own O, N, halogen, Si, B, Al or Zn species crowd only each other (but for O beside a halide or oxide precursor), and that all the rest crowd each other. In DFT's layers those groups do crowd each other. The assumption stands in for a real layer's defects and for reactions on top of it, so the groups' amounts can add up to more than a real face holds. One further run has a single group. Where a layer was calculated in two cells, and its lone fragment binds more strongly in the wider one than in the narrower, that gain is left out, as is any smaller repulsion."}, "checks_against_measurements": ["This model missed our pass mark against published processes (70% of each outcome right, and temperatures within 50 K, better than guessing their median and 75% in order). So did an earlier version, whose cases guided its changes. It ran at its own doses, on flat faces, and is fitted to no case, but wasn't built blind to any. Growth counted, self-limited or not, at any temperature that the paper tried, unless one foreign solid stayed favoured. The figures are rev-vdW-DF2's. Its new cases are too few for a pass. Of 6 processes that grew the metal, it grew it in 3, but all of those are just old cases with one more dose. In 6 that grew an oxide or a nitride, it grew no metal, but nothing else either. For 7 precursors, its temperatures of decomposition were a mean 219 K from the published ones (42% of the absolute temperature; +162 K with its sign), or 120 K (23%; +40 K) if their carbon can become graphite, against 85 K for guessing their median. Many of the published ones are only upper bounds, and one is disputed. On the old cases, which are no test of the changes, it grew the metal in 19 of the 24 that did (RPBE in 4, and rev-vdW-DF2 in 2 if every adsorbate crowds every other), and wrongly in 3 of the 11 that didn't. It was off by 78 K (16%; +58 K) in 18 lowest reported temperatures of growth, against 47 K for guessing, and by 267 K (50%; +255 K) in 8 of decomposition, or 126 K (24%; +37 K) with graphite, against 86 K. Temperatures outside 50 to 650 °C count as those ends, and without graphite 9 of the 15 precursors didn't decompose below 650 °C. Most of the processes that grew the metal burn the ligands of Ru, Rh or Ir, and none confirms the model's growth from a chloride, or of a silicide or an aluminide.", "Against the tabulated enthalpies of 26 whole reactions of 12 precursors (halides, carbonyls and RuO₄), for each molecule of precursor, the mean absolute error was 1.57 eV (47% of the mean size) in rev-vdW-DF2, 1.59 (47%) in r²SCAN+rVV10, 1.94 (57%) in optB88-vdW and 1.76 (52%) in RPBE. Every one was too far uphill in every method, so the methods' spread doesn't show this error. VASP repeated three of them in all but RPBE, and was a further 0.05 to 0.36 eV uphill (2% to 13% of the error). In rev-vdW-DF2, 93 differences between them of over 0.3 eV (5.1 on average) were 15% off, and 95% had the right sign. So rev-vdW-DF2 missed our pass mark (0.5 eV and 15%). For 3 that burn two precursors' ligands, the mean absolute error was 5.53 eV (8.9% of the mean size) in rev-vdW-DF2, 4.46 (7.1%) in r²SCAN+rVV10, 5.67 (9.1%) in optB88-vdW and 4.88 (7.8%) in RPBE. So rev-vdW-DF2 missed our pass mark (the same).", "Against 15 barriers of small molecules on Ru, Rh, Ir and NiAl, derived from measurements (three are those of functionals that match molecular beams, one of them RPBE), the mean absolute error was 0.41 eV (46% of the mean size) in rev-vdW-DF2, 0.50 (55%) in r²SCAN+rVV10, 0.35 (39%) in optB88-vdW and 0.16 (18%) in RPBE. On average rev-vdW-DF2 put the 7 from the gas 0.56 eV (77%) too low, the 5 splittings on the surface 0.29 eV (31%) too low and the 3 recombinations 0.28 eV (22%) too high. In rev-vdW-DF2, 29 differences between them of over 0.2 eV (0.87 on average) were 58% off, and 86% had the right sign. So rev-vdW-DF2 missed our pass mark (0.2 eV and 25%, with differences under 50% off and 85% right in sign). RPBE met it. Trends between faces are barely tested. No measured case had a halogen, a precursor or a large ligand, or was on Mo or a silicide.", "Against 9 binding energies of H, O and small molecules on Ru, Rh and Ir, derived from measurements, the mean absolute error was 0.33 eV (29% of the mean size) in rev-vdW-DF2, 0.49 (43%) in r²SCAN+rVV10, 0.33 (29%) in optB88-vdW and 0.29 (25%) in RPBE. In rev-vdW-DF2, all of them were too strong. RPBE's error is mostly that of NH₃ and two alkanes, which it binds too weakly or not at all. In rev-vdW-DF2, 7 differences between them of over 0.2 eV (0.61 on average) were 25% off, and 100% had the right sign. So rev-vdW-DF2 missed our pass mark (0.2 eV and 25%, with differences under 50% off and 85% right in sign). Trends between faces are barely tested. No measured case had a halogen, a precursor or a large ligand, or was on Mo or a compound."], "this_network": {"fragments": 73, "steps": {"with a saddle": 104, "with no saddle on their lowest proposed path": 2, "dropped, since a fragment of theirs falls apart by itself": 1}, "layers": 18}, "how_steps_are_given": "Each functional's list is the reaction energy and the barrier (electronic, in eV), and log10 of the rate constant per second at 200, 300 and 400 °C. All are for the bare face, and count from reactants that lie apart, so crowding changes them. A rate is the constant times each reactant's coverage, and a landing's is for one site at its dose's pressure. The bonds and the prefactor are rev-vdW-DF2's, and the prefactor goes with the electronic barrier at 300 °C. The lists of fastest steps rank only scissions, chosen transfers and desorption, and not additions or most other reverse steps, which may be faster.", "cycle": {"simulation": "rev-vdW-DF2's at 400 °C", "outcome": "the cycles deposit an excess of the co-reactant's metal; the co-reactant by itself, from the clean face, goes on depositing its own metal", "route": "A closed route for one unit of film, which doesn't run at any useful rate. It's pieced together from the commonest steps in any of that simulation's cycles, with a preference for taking up a co-reactant and for ordinary by-products. On balance this route takes up no H2.", "net": {"reaction": "Ni(PF3)4(g) + 1/2 [Al(N(CH3)2)3]2(g) → NiAl(s) + 3/2 HN(CH3)2(g) + 4 PF3(g) + 3/2 CH3NCH2(g)", "electronic energy, and free energy at 200, 300 and 400 °C with each gas at 1 bar, in eV": {"rev-vdW-DF2": [4.07, -0.72, -1.62, -2.51], "r²SCAN+rVV10": [5.05, 0.26, -0.64, -1.53], "optB88-vdW": [4.36, -0.42, -1.33, -2.22], "RPBE": [2.42, -2.37, -3.27, -4.16]}, "agreement": "The functionals agree on the sign at 300 °C, where they differ by up to 2.63 eV, or 153% of its mean size.", "by_other_methods": {"about": "Enthalpy at 298 K, partly from measurement. The gases and the solid's free atoms are in each method, in Gaussians, with rev-vdW-DF2's vibrations. The atoms condense by their elements' measured enthalpies of sublimation (CRC Handbook, 2000), and a compound forms from its elements in rev-vdW-DF2. It has no spin–orbit coupling, whose lowering of a heavy atom would put deposition further downhill. No rate or simulation uses it. Against the tabulated enthalpies of 12 reductions of gaseous halides and oxides by H₂, the mean absolute error was 0.46 eV (20% of the mean size) in ωB97M-V, 0.55 (23%) in ωB97M(2) and 0.35 (15%) in CCSD(T). So ωB97M-V missed our pass mark (0.5 eV and 15%). On the 26 reactions by which the slabs' methods were checked, the mean absolute error was 0.72 eV (21% of the mean size) in ωB97M-V, 0.85 (25%) in ωB97M(2) and 0.32 (9.4%) in CCSD(T). On the 3 that burn ligands, the mean absolute error was 1.68 eV (2.7% of the mean size) in ωB97M-V, 1.68 (2.7%) in ωB97M(2) and 0.32 (2.1%) in CCSD(T) (on the 1 that gave a value). No scored case had Rh or Ir. The double hybrid ωB97M(2) can break down on Ni and Co complexes: it gives 4.0 eV for Ni(CO)4 → Ni + 4 CO, over twice CCSD(T)'s 1.9. No scored case had Co.", "enthalpy_at_25_°C_eV": {"ωB97M-V": 3.4, "ωB97M(2)": 6.06}}}, "doses": [{"dose": "Ni(PF3)4", "sum": "Al(s) + Ni(PF3)4(g) → NiAl(s) + 4 PF3(g)", "steps": [{"step": "Ni(PF3)4(g) → Ni(PF3)4*", "rev-vdW-DF2": [-0.45, 0.0, 3.6, 3.1, 2.7], "r²SCAN+rVV10": [-0.52, 0.0, 3.6, 3.6, 3.3], "optB88-vdW": [-0.63, 0.0, 3.6, 3.6, 3.5], "RPBE": [0.18, 0.18, -3.0, -2.4, -2.0]}, {"step": "Ni(PF3)4* → Ni(PF3)3* + PF3*", "rev-vdW-DF2": [-1.19, 1.29, 0.2, 2.5, 4.2], "r²SCAN+rVV10": [-1.48, 1.52, -2.3, 0.5, 2.5], "optB88-vdW": [-1.08, 1.2, 1.1, 3.3, 4.9], "RPBE": [-0.23, 1.47, -1.8, 1.0, 2.9], "bonds_at_the_saddle": "Ni–P 3.19 Å", "log10_prefactor": 13.9}, {"step": "Ni(PF3)3* → Ni(PF3)2* + PF3*", "rev-vdW-DF2": [-0.34, 0.22, 10.2, 10.6, 10.9], "r²SCAN+rVV10": [-0.39, 0.21, 10.2, 10.6, 10.9], "optB88-vdW": [-0.29, 0.2, 10.3, 10.7, 11.0], "RPBE": [-0.38, 0.23, 10.1, 10.5, 10.8], "bonds_at_the_saddle": "Ni–P 3.38 Å", "log10_prefactor": 12.5}, {"step": "Ni(PF3)2* → Ni(PF3)* + PF3*", "rev-vdW-DF2": [0.34, 0.54, 6.8, 7.8, 8.5], "r²SCAN+rVV10": [0.35, 0.54, 6.8, 7.8, 8.5], "optB88-vdW": [0.37, 0.54, 6.8, 7.8, 8.5], "RPBE": [0.26, 0.56, 6.5, 7.6, 8.3], "bonds_at_the_saddle": "Ni–P 2.59 Å", "log10_prefactor": 12.5}, {"step": "Ni(PF3)* → Ni* + PF3*", "rev-vdW-DF2": [0.37, 0.79, 3.9, 5.4, 6.4], "r²SCAN+rVV10": [0.33, 0.71, 4.8, 6.1, 7.0], "optB88-vdW": [0.4, 0.85, 3.3, 4.9, 5.9], "RPBE": [0.5, 1.04, 1.3, 3.2, 4.5], "bonds_at_the_saddle": "Ni–F 2.41 Å", "log10_prefactor": 12.3}, {"step": "PF3* → PF3(g)", "times": "4", "rev-vdW-DF2": [1.03, 1.03, 6.4, 8.1, 9.3], "r²SCAN+rVV10": [1.39, 1.39, 2.6, 5.0, 6.6], "optB88-vdW": [1.01, 1.01, 6.6, 8.3, 9.4], "RPBE": [0.5, 0.5, 12.1, 12.8, 13.1], "log10_prefactor": 17.2}, {"step": "Al(s) → Al*", "reaction_energy_eV": {"rev-vdW-DF2": 0.18, "r²SCAN+rVV10": 0.28, "optB88-vdW": 0.12, "RPBE": 0.33}}, {"step": "Ni* → Ni(s)", "reaction_energy_eV": {"rev-vdW-DF2": -0.96, "r²SCAN+rVV10": -1.2, "optB88-vdW": -0.92, "RPBE": -0.87}}, {"step": "Ni(s) + Al* → NiAl(s)", "reaction_energy_eV": {"rev-vdW-DF2": -1.5, "r²SCAN+rVV10": -1.62, "optB88-vdW": -1.43, "RPBE": -1.6}}]}, {"dose": "Al(N(CH3)2)3", "sum": "1/2 [Al(N(CH3)2)3]2(g) → Al(s) + 3/2 HN(CH3)2(g) + 3/2 CH3NCH2(g)", "steps": [{"step": "[Al(N(CH3)2)3]2(g) → 2 Al(N(CH3)2)3*", "times": "1/2", "rev-vdW-DF2": [-3.24, 0.0, 4.7, 4.6, 4.3], "r²SCAN+rVV10": [-3.41, 0.0, 4.7, 4.6, 4.5], "optB88-vdW": [-3.35, 0.0, 4.7, 4.6, 4.5], "RPBE": [-0.65, 0.0, -1.6, -4.1, -5.7]}, {"step": "Al(N(CH3)2)3* → Al(N(CH3)2)2* + N(CH3)2*", "rev-vdW-DF2": [0.36, 0.69, 6.1, 7.3, 8.2], "r²SCAN+rVV10": [0.35, 0.75, 5.5, 6.8, 7.8], "optB88-vdW": [0.44, 0.71, 5.8, 7.1, 8.0], "RPBE": [0.41, 0.64, 6.6, 7.7, 8.6], "bonds_at_the_saddle": "Al–N 2.85 Å", "log10_prefactor": 13.4}, {"step": "Al(N(CH3)2)2* → Al(N(CH3)2)* + N(CH3)2*", "rev-vdW-DF2": [0.81, 1.09, 2.5, 4.5, 5.9], "r²SCAN+rVV10": [0.84, 1.1, 2.4, 4.4, 5.8], "optB88-vdW": [0.83, 1.11, 2.3, 4.3, 5.7], "RPBE": [0.53, 0.93, 4.3, 5.9, 7.1], "bonds_at_the_saddle": "Al–N 2.89 Å", "log10_prefactor": 14.1}, {"step": "N(CH3)2* → CH3NCH2* + H*", "times": "3/2", "rev-vdW-DF2": [0.19, 0.82, 5.2, 6.5, 7.4], "r²SCAN+rVV10": [0.04, 0.73, 6.2, 7.3, 8.1], "optB88-vdW": [0.27, 0.93, 4.0, 5.5, 6.6], "RPBE": [0.37, 0.99, 3.4, 5.0, 6.2], "bonds_at_the_saddle": "C–H 1.56 Å", "log10_prefactor": 13.7}, {"step": "Al(N(CH3)2)* + H* → Al* + HN(CH3)2*", "note": "Its top is the highest of several saddles.", "rev-vdW-DF2": [0.62, 1.31, -1.4, 1.0, 2.7], "r²SCAN+rVV10": [0.88, 1.53, -3.8, -0.9, 1.0], "optB88-vdW": [0.58, 1.33, -1.6, 0.8, 2.6], "RPBE": [0.89, 1.62, -4.7, -1.7, 0.4], "bonds_at_the_saddle": "Al–N 1.96 Å, N–H 1.50 Å", "log10_prefactor": 12.5}, {"step": "N(CH3)2* + H* → HN(CH3)2*", "times": "1/2", "rev-vdW-DF2": [-0.38, 0.67, 6.6, 7.8, 8.7], "r²SCAN+rVV10": [-0.36, 0.75, 5.7, 7.1, 8.0], "optB88-vdW": [-0.38, 0.68, 6.5, 7.7, 8.6], "RPBE": [-0.64, 0.53, 8.1, 9.0, 9.7], "bonds_at_the_saddle": "N–H 1.71 Å", "log10_prefactor": 13.7}, {"step": "HN(CH3)2* → HN(CH3)2(g)", "times": "3/2", "rev-vdW-DF2": [1.11, 1.11, 6.1, 7.9, 9.2], "r²SCAN+rVV10": [1.22, 1.22, 5.0, 7.0, 8.4], "optB88-vdW": [1.16, 1.16, 5.5, 7.5, 8.8], "RPBE": [0.39, 0.39, 13.0, 13.1, 13.1], "log10_prefactor": 17.7}, {"step": "CH3NCH2* → CH3NCH2(g)", "times": "3/2", "rev-vdW-DF2": [1.15, 1.15, 6.4, 8.4, 9.7], "r²SCAN+rVV10": [1.3, 1.3, 4.7, 7.0, 8.6], "optB88-vdW": [1.18, 1.18, 6.0, 8.1, 9.5], "RPBE": [0.16, 0.16, 13.0, 13.1, 13.1], "log10_prefactor": 18.4}, {"step": "Al* → Al(s)", "reaction_energy_eV": {"rev-vdW-DF2": -0.18, "r²SCAN+rVV10": -0.28, "optB88-vdW": -0.12, "RPBE": -0.33}}]}]}, "competing_reactions": {"fastest_steps_of_each_reactant_and_ligand": {"Ni(PF3)4*": [{"step": "Ni(PF3)4* → Ni(PF3)4(g)", "rev-vdW-DF2": [0.45, 0.45, 12.9, 13.1, 13.1], "r²SCAN+rVV10": [0.52, 0.52, 12.1, 12.9, 13.1], "optB88-vdW": [0.63, 0.63, 10.9, 11.9, 12.6], "RPBE": [-0.18, 0.0, 13.0, 13.1, 13.1], "log10_prefactor": 17.0}, {"step": "Ni(PF3)4* → Ni(PF3)3* + PF3*", "values": "as above"}], "Al(N(CH3)2)3*": [{"step": "Al(N(CH3)2)3* → Al(N(CH3)2)2* + N(CH3)2*", "values": "as above"}, {"step": "Al(N(CH3)2)3* → Al(N(CH3)2)3(g)", "rev-vdW-DF2": [2.57, 2.57, -7.3, -2.6, 0.6], "r²SCAN+rVV10": [2.76, 2.76, -9.3, -4.3, -0.9], "optB88-vdW": [2.69, 2.69, -8.6, -3.7, -0.4], "RPBE": [0.75, 0.75, 12.1, 13.1, 13.1], "log10_prefactor": 19.9}], "H2*": [{"step": "H2* → H2(g)", "rev-vdW-DF2": [0.04, 0.04, 11.8, 11.7, 11.6], "r²SCAN+rVV10": [0.04, 0.04, 11.8, 11.7, 11.6], "optB88-vdW": [0.05, 0.05, 11.6, 11.6, 11.5], "RPBE": [-0.01, 0.0, 12.3, 12.1, 11.9], "log10_prefactor": 12.0}, {"step": "H2* → 2 H*", "note": "Its top is the highest of several saddles.", "rev-vdW-DF2": [-0.57, 0.21, 8.8, 9.0, 9.2], "r²SCAN+rVV10": [-0.86, 0.01, 10.9, 10.8, 10.7], "optB88-vdW": [-0.44, 0.33, 7.5, 8.0, 8.3], "RPBE": [-0.36, 0.38, 6.9, 7.5, 7.9], "bonds_at_the_saddle": "H–H 1.26 Å", "log10_prefactor": 10.9}], "PF3*": [{"step": "PF3* → PF3(g)", "values": "as above"}, {"step": "PF3* → PF2* + F*", "rev-vdW-DF2": [-0.15, 0.68, 6.3, 7.6, 8.4], "r²SCAN+rVV10": [-0.08, 0.84, 4.6, 6.2, 7.2], "optB88-vdW": [-0.19, 0.62, 6.9, 8.1, 8.8], "RPBE": [-0.08, 0.8, 5.1, 6.5, 7.5], "bonds_at_the_saddle": "P–F 2.39 Å", "log10_prefactor": 13.5}], "N(CH3)2*": [{"step": "N(CH3)2* → CH3NCH2* + H*", "values": "as above"}]}, "the_precursor_alone": {"about": "One dose and purge of the precursor on the clean face at 400 °C, in rev-vdW-DF2's simulation.", "gases_given_off_less_taken_up_per_nm2": {}, "left_on_each_nm2": {}}, "by_thermodynamics": {"about": "Each reactant's most favourable overall reaction by itself or with the film, whatever its rate, among the calculated solids and this network's gases, by rev-vdW-DF2's free energy at 300 °C.", "Ni(PF3)4": {"reaction": "5 NiAl(s) + Ni(PF3)4(g) → 4 AlF3(s) + 3 Ni2P(s) + AlP(s)", "electronic energy, and free energy at 200, 300 and 400 °C with each gas at 1 bar, in eV": {"rev-vdW-DF2": [-18.67, -17.05, -16.72, -16.39], "r²SCAN+rVV10": [-20.41, -18.78, -18.45, -18.12], "optB88-vdW": [-20.08, -18.45, -18.12, -17.79], "RPBE": [-14.41, -12.79, -12.46, -12.13]}, "agreement": "The functionals agree on the sign at 300 °C, where they differ by up to 5.99 eV, or 36% of its mean size."}, "Al(N(CH3)2)3": {"reaction": "10 NiAl(s) + [Al(N(CH3)2)3]2(g) → 2 Ni5Al3(s) + 6 AlN(s) + 3 C(s) + 9 CH4(g)", "electronic energy, and free energy at 200, 300 and 400 °C with each gas at 1 bar, in eV": {"rev-vdW-DF2": [-14.63, -19.82, -20.74, -21.63], "r²SCAN+rVV10": [-15.45, -20.65, -21.56, -22.46], "optB88-vdW": [-15.64, -20.83, -21.74, -22.64], "RPBE": [-13.9, -19.09, -20.0, -20.9]}, "agreement": "The functionals agree on the sign at 300 °C, where they differ by up to 1.74 eV, or 8% of its mean size."}, "H2": "none"}, "decomposition_in_the_gas": {"method": "Single points in Gaussian bases in our DFT code, on PBE0-D3(BJ) structures, for the single steps that a search with the learned potential OrbMol-v2 found likeliest. Saddles have transition-state theory's rates, and bonds that break without one a ceiling, from rejoining at every collision. The rates are for 10 Pa of the vapour in 100 Pa of N2, and are forward ones alone, so less is lost where the products rejoin. Surfaces, chains and routes of several steps aren't counted, and can be far faster. Against 5 measured rates of silanes' and aluminium alkyls' eliminations at high pressure, the rates were off by a mean factor of 18.1 in ωB97M-V, 19.8 in PBE0-D3(BJ) and 86.0 in r²SCAN-D4. As free-energy barriers, in ωB97M-V, 8 differences between them of over 0.2 eV (0.68 on average) were 29% off, and 100% had the right sign. So ωB97M-V missed our pass mark (tenfold, with differences under 50% off and 85% right in sign). No transition metal's rate was checked, nor the slowing at low pressure. These rates aren't in the simulation.", "Ni(PF3)4": {"fastest_at_400_°C": "Ni(PF3)4 → Ni(PF3)3 + PF3", "log10 of a ceiling on the calculated channels' forward rate per second at 200, 300 and 400 °C": {"ωB97M-V": [4.4, 6.3, 6.7], "PBE0-D3(BJ)": [3.4, 6.0, 6.6], "r²SCAN-D4": [0.8, 4.1, 6.1], "ωB97M(2)": [-0.8, 2.8, 5.3], "CCSD(T)": [2.4, 5.4, 6.5]}}, "Al(N(CH3)2)3": {"fastest_at_400_°C": "Al(N(CH3)2)3 → AlH(N(CH3)2)2 + CH3NCH2", "doubts": ["These are the rates of the route through single Al(N(CH3)2)3 alone, and neither the vapour's rate nor a ceiling on it: at 300 °C it's mostly oligomers, which may decompose far faster by themselves.", "Some of these results are doubtful; see the notes after them."], "log10 of the calculated channels' forward rate per second at 200, 300 and 400 °C": {"ωB97M-V": [-10.5, -5.0, -1.2], "PBE0-D3(BJ)": [-9.6, -4.3, -0.5], "r²SCAN-D4": [-8.3, -3.2, 0.4], "ωB97M(2)": [-10.5, -5.0, -1.2], "CCSD(T)": [-10.8, -5.3, -1.4]}, "notes_on_the_results": {"doubts": ["The splitting of Al2(N(CH3)2)6 isn't counted as decomposition. In ωB97M-V, under 0.1% of the formula units in 10 Pa are single Al(N(CH3)2)3 at 100 °C, and 16.8% at 400 °C. The total lacks their reactions with each other, and the oligomers' own channels."]}}, "H2": {"fastest_at_400_°C": "H2 → 2 H", "log10 of a ceiling on the calculated channels' forward rate per second at 200, 300 and 400 °C": {"ωB97M-V": [-39.8, -31.6, -25.8], "PBE0-D3(BJ)": [-38.0, -30.1, -24.5], "r²SCAN-D4": [-39.4, -31.3, -25.6], "ωB97M(2)": [-39.8, -31.6, -25.8], "CCSD(T)": [-40.2, -31.9, -26.1]}}}}, "simulated_growth": {"about": "Simulated every 25 °C. Growth is the metal's atoms a nm² in the last cycle, and counts from 0.15. It's unlimited, as in chemical vapour deposition, if it's over 30 or if a dose of the precursor by itself still deposits over a quarter as much after 200 to 1,900 s of it, on the shared steps, which lack any traps or routes that this cycle's add. That deposit may then still be changing, by tenfold or more. What one reactant deposits otherwise is named at about that share, and etching is a net loss of the metal. Such rates assume an endless supply of gas. Self-limited growth needn't be saturated, since the cycle may clear the residues that stop a reactant by itself. A window is where growth is self-limited, the metal's share of the deposit is within 9 at.% of the film's, the precursor doesn't go on depositing with its residues, and no foreign solid is named. One is named only if it's favoured at the end of every dose (in unlimited growth, of the precursor's), among the elements and the incomplete set of compounds, nearly all binary, that were calculated. The face also has to hold over one atom a nm² of each of its foreign elements, even if only in whole ligands, so a solid may be favoured within a window too. Of several, the one that gains most for each of its atoms is named, though another may be more stable. All four functionals put every checked deposition from a halide, a carbonyl or RuO4 too far uphill, by about half of its enthalpy's mean size, so a lack of growth, or etching, may be false even where they agree.", "rev-vdW-DF2": {"outcomes": {"50 to 150 °C": "no growth of NiAl, with solid AlN favoured", "175 to 200 °C": "the cycles deposit an excess of the co-reactant's metal, with solid AlN favoured", "225 to 275 °C": "the cycles deposit an excess of the co-reactant's metal, with solid AlN favoured; the co-reactant by itself, from the clean face, goes on depositing its own metal", "300 °C": "the cycles deposit an excess of the co-reactant's metal, with solid C favoured; the co-reactant by itself, from the clean face, goes on depositing its own metal", "325 to 650 °C": "the cycles deposit an excess of the co-reactant's metal; the co-reactant by itself, from the clean face, goes on depositing its own metal"}, "°C": [100, 150, 200, 250, 300, 350, 400], "Ni in a cycle": [0, 0, 0, 0, 0, 0, 0], "Al in a cycle": [0, 0.39, 3.4, 9.1, 31, 200, 1200], "Ni from the precursor alone": [0, 0, 0, 0, 0, 0, 0], "atoms from Al(N(CH3)2)3 alone, in one dose after a long exposure of the clean face": [0, 0, 0.038, 1.2, 18, 180, 1100], "still_changing_in_the_last_cycle": "100 to 125 °C", "at_150_°C_where_the_cycles_give_no_growth": {"left_on_each_nm2": {"Al*": 13, "Al(N(CH3)2)*": 4.2, "C2H2*": 1.8, "CHC*": 0.5}}}, "r²SCAN+rVV10": {"outcomes": {"50 to 200 °C": "no growth of NiAl, with solid AlN favoured", "225 to 300 °C": "the cycles deposit an excess of the co-reactant's metal, with solid AlN favoured", "325 to 625 °C": "the cycles deposit an excess of the co-reactant's metal", "650 °C": "the cycles deposit an excess of the co-reactant's metal; the co-reactant by itself, from the clean face, goes on depositing its own metal"}, "°C": [100, 150, 200, 250, 300, 350, 400], "Ni in a cycle": [0, 0, 0, 0, 0, 0, 0], "Al in a cycle": [0, 0, 0.062, 2.6, 5.0, 10, 12], "Ni from the precursor alone": [0, 0, 0, 0, 0, 0, 0], "at_200_°C_where_the_cycles_give_no_growth": {"left_on_each_nm2": {"Al*": 13, "Al(N(CH3)2)*": 3.1, "NH*": 2.6, "CN*": 0.93}}}, "optB88-vdW": {"outcomes": {"50 to 200 °C": "no growth of NiAl, with solid AlN favoured", "225 to 250 °C": "the cycles deposit an excess of the co-reactant's metal, with solid AlN favoured", "275 to 325 °C": "the cycles deposit an excess of the co-reactant's metal, with solid AlN favoured; the co-reactant by itself, from the clean face, goes on depositing its own metal", "350 to 625 °C": "the cycles deposit an excess of the co-reactant's metal; the co-reactant by itself, from the clean face, goes on depositing its own metal", "650 °C": "the cycles deposit an excess of the co-reactant's metal, with solid AlP favoured; the co-reactant by itself, from the clean face, goes on depositing its own metal"}, "°C": [100, 150, 200, 250, 300, 350, 400], "Ni in a cycle": [0, 0, 0, 0, 0, 0, 0], "Al in a cycle": [0, 0.12, 0.68, 3.4, 11, 46, 300], "Ni from the precursor alone": [0, 0, 0, 0, 0, 0, 0], "atoms from Al(N(CH3)2)3 alone, in one dose after a long exposure of the clean face": [0.015, 0, 0.028, 0.14, 2.8, 35, 300], "still_changing_in_the_last_cycle": "125 °C", "at_200_°C_where_the_cycles_give_no_growth": {"left_on_each_nm2": {"Al*": 13, "Al(N(CH3)2)*": 4.2, "C2*": 3.7, "C2H2*": 0.21}, "most_limiting_step": "Ni(PF3)4* → Ni(PF3)3* + PF3*, in the dose and purge of Ni(PF3)4. Its barrier on the bare face is 1.20 eV. Made ten times faster both ways, it raises the growth a few cycles later from 1.5e-07 to 1.5e-06, the most of 74 tried that pile up no residue. Over the last 20 of 200 more cycles the mean growth is 1.5e-06 with that haste, and 1.5e-07 without."}}, "RPBE": {"outcomes": {"50 to 175 °C": "no growth of NiAl", "200 to 225 °C": "no growth of NiAl, with solid C favoured", "250 to 275 °C": "no growth of NiAl, with solid AlN favoured", "300 to 325 °C": "no growth of NiAl, with solid C favoured", "350 to 450 °C": "no growth of NiAl", "475 to 525 °C": "no growth of NiAl; the co-reactant by itself, from the clean face, goes on depositing its own metal", "550 to 650 °C": "the cycles deposit an excess of the co-reactant's metal; the co-reactant by itself, from the clean face, goes on depositing its own metal"}, "°C": [100, 150, 200, 250, 300, 350, 400], "Ni in a cycle": [0, 0, 0, 0, 0, 0, 0], "Al in a cycle": [0, 0, 0, 0, 0, 0, 0], "Ni from the precursor alone": [0, 0, 0, 0, 0, 0, 0], "still_changing_in_the_last_cycle": "475 °C", "at_400_°C_where_the_cycles_give_no_growth": {"left_on_each_nm2": {"Al*": 4.9, "Al(N(CH3)2)*": 0.053}}}, "rev-vdW-DF2, if every adsorbate crowds every other": {"50 °C": "no growth of NiAl", "75 to 200 °C": "no growth of NiAl, with solid AlN favoured", "225 to 650 °C": "no growth of NiAl"}}, "one_simulated_cycle": {"about": "Cycle 100 of rev-vdW-DF2's simulation at 400 °C, on each nm². Only the largest amounts are given.", "doses": [{"dose": "Ni(PF3)4", "gases_given_off_less_taken_up": {}, "left_after_its_purge": {"Al*": 13}, "change_in_solids": {}}, {"dose": "Al(N(CH3)2)3", "gases_given_off_less_taken_up": {"CH3NCH2(g)": 3900, "H2(g)": 1800, "Al(N(CH3)2)3(g)": -1700, "AlH(N(CH3)2)2(g)": 590, "HCN(g)": 66, "HN(CH3)2(g)": 35, "C2H2(g)": 29}, "left_after_its_purge": {"Al*": 13, "C2*": 4.3, "Al(N(CH3)2)*": 3.2}, "change_in_solids": {"Al(s)": 1100}}, {"dose": "H2", "gases_given_off_less_taken_up": {"C2H2(g)": 4.4, "H2(g)": -3.4, "HN(CH3)2(g)": 1.6, "CH3NCH2(g)": 0.88, "HCN(g)": 0.73, "C2H4(g)": 0.19, "CH4(g)": 0.05}, "left_after_its_purge": {"Al*": 13}, "change_in_solids": {"Al(s)": 3.2}}]}, "simulated_window_up_to_400_°C": {"rev-vdW-DF2": "none", "r²SCAN+rVV10": "none", "optB88-vdW": "none", "RPBE": "none", "agreement": "No functional has one.", "rev-vdW-DF2, if every adsorbate crowds every other": "none"}}